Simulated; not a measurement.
{"formula": "C16H16N2O5S", "space_group": "P2_1", "property": "relaxed structure and formation energy", "method": {"name": "r²SCAN+rVV10", "program": "dft", "known_error": "On molecular and organic crystals with hydrogen in our tests, none with a Hubbard U, it put 14 formation energies 0.1 eV per atom below their measured enthalpies, and made volumes 5% too small, on average. Its competing phases and elements may have used any of our builds. Put on one zero, their energies agreed within 0.13 meV per atom in nine of ten, but about one magnetic run in fifty ended in another state."}, "notes": ["The hull is built from a list of measured and predicted phases of these elements, in the same method. Most of those were relaxed by a learned potential and then loosely by DFT, which in a few left the potential's cell as it was.", "The formation energy leaves out zero-point energy, which matters with so much hydrogen, and in our tests those of compounds rich in N–H bonds lay 0.06 to 0.19 eV per atom below their measured enthalpies.", "The cohesive energy is relative to free atoms, and not to free molecules.", "An organic compound can lie far above the hull and still keep, since its bonds change only over high barriers.", "The groups are judged by their atoms' distances, and leave out bonds to metals.", "A label such as C1 counts that element's sites, in the structure's order.", "The formation energy is relative to graphite, H₂ molecules, O₂ molecules, N₂ molecules and orthorhombic S₈.", "Our list of phases has no other structure of this formula, so none was compared.", "In a crystal of molecules, the gap in r²SCAN+rVV10 was typically 35 to 45% narrower than by G₀W₀ in our tests."], "structure": {"cell": {"a": 4.832, "b": 15.389, "c": 10.257, "beta": 98.86}, "sites": [["C", "2a", 0.0138, 0, 0.2648], ["C", "2a", 0.0096, 0.0701, 0.8137], ["C", "2a", 0.0691, 0.9252, 0.7343], ["C", "2a", 0.0695, 0.5503, 0.6346], ["C", "2a", 0.1007, 0.5184, 0.8659], ["C", "2a", 0.1606, 0.9933, 0.8199], ["C", "2a", 0.1769, 0.4338, 0.3556], ["C", "2a", 0.223, 0.9284, 0.2965], ["C", "2a", 0.2371, 0.5786, 0.2764], ["C", "2a", 0.2409, 0.846, 0.7221], ["C", "2a", 0.2649, 0.6163, 0.6617], ["C", "2a", 0.2345, 0.2453, 0.614], ["C", "2a", 0.2902, 0.5859, 0.8958], ["C", "2a", 0.3312, 0.5098, 0.3602], ["C", "2a", 0.3728, 0.6337, 0.7929], ["C", "2a", 0.3937, 0.6615, 0.2783], ["H", "2a", -0.018, 0.5368, 0.533], ["H", "2a", 0.0384, 0.4796, 0.9449], ["H", "2a", 0.08, 0.1239, 0.8785], ["H", "2a", 0.0828, 0.2405, 0.5246], ["H", "2a", 0.1875, 0.8758, 0.2247], ["H", "2a", 0.1418, 0.7759, 0.9707], ["H", "2a", 0.1323, 0.2502, 0.7014], ["H", "2a", 0.2177, 0.9017, 0.3948], ["H", "2a", 0.2465, 0.3801, 0.4204], ["H", "2a", 0.334, 0.6541, 0.5837], ["H", "2a", 0.3513, 0.9863, 0.8898], ["H", "2a", 0.3735, 0.6021, 0.9971], ["H", "2a", 0.4352, 0.9531, 0.2944], ["H", "2a", 0.3704, 0.3014, 0.6093], ["H", "2a", 0.4428, 0.8201, 0.0315], ["H", "2a", 0.477, 0.0163, 0.5706], ["O", "2a", 0.2639, 0.8165, 0.6141], ["O", "2a", 0.2354, 0.2366, 0.272], ["O", "2a", 0.2641, 0.2142, 0.035], ["O", "2a", 0.3393, 0.7188, 0.1966], ["O", "2a", 0.3983, 0.1668, 0.6199], ["N", "2a", 0.2796, 0.824, 0.9566], ["N", "2a", 0.3831, 0.8103, 0.8378], ["S", "2a", 0.4006, 0.2217, 0.1697]], "relaxed_in": "r²SCAN+rVV10", "before_relaxation": {"source": "a measured one from the Crystallography Open Database", "space_group": "P2_1", "cell": {"a": 4.921, "b": 15.661, "c": 10.455, "beta": 99.63}, "sites": [["C", "2a", 0.0102, 0, 0.2637], ["C", "2a", 0.021, 0.0659, 0.813], ["C", "2a", 0.0655, 0.9225, 0.7375], ["C", "2a", 0.0717, 0.549, 0.6381], ["C", "2a", 0.0945, 0.5188, 0.8641], ["C", "2a", 0.1633, 0.9896, 0.8202], ["C", "2a", 0.1788, 0.4319, 0.3502], ["C", "2a", 0.2126, 0.9268, 0.2971], ["C", "2a", 0.2244, 0.5755, 0.2743], ["C", "2a", 0.2297, 0.8427, 0.7263], ["C", "2a", 0.2583, 0.6151, 0.6664], ["C", "2a", 0.2634, 0.2414, 0.6074], ["C", "2a", 0.2773, 0.5862, 0.8958], ["C", "2a", 0.3239, 0.5073, 0.3562], ["C", "2a", 0.3593, 0.6336, 0.7966], ["C", "2a", 0.3754, 0.6585, 0.2798], ["H", "2a", 0.0298, 0.5318, 0.5509], ["H", "2a", 0.0703, 0.4804, 0.9378], ["H", "2a", 0.0759, 0.1143, 0.8848], ["H", "2a", 0.097, 0.233, 0.548], ["H", "2a", 0.1526, 0.8798, 0.2055], ["H", "2a", 0.1612, 0.7866, 0.9697], ["H", "2a", 0.2215, 0.257, 0.6897], ["H", "2a", 0.2266, 0.9138, 0.3855], ["H", "2a", 0.2445, 0.3862, 0.4067], ["H", "2a", 0.3168, 0.6474, 0.5991], ["H", "2a", 0.3321, 0.9848, 0.8789], ["H", "2a", 0.3425, 0.5974, 0.9767], ["H", "2a", 0.3566, 0.9428, 0.2935], ["H", "2a", 0.3678, 0.2855, 0.5763], ["H", "2a", 0.4162, 0.8226, 0.0136], ["H", "2a", 0.4973, 0.0165, 0.5866], ["O", "2a", 0.2475, 0.813, 0.6209], ["O", "2a", 0.2583, 0.2357, 0.2635], ["O", "2a", 0.2862, 0.2127, 0.0325], ["O", "2a", 0.3176, 0.715, 0.2017], ["O", "2a", 0.4215, 0.1632, 0.6192], ["N", "2a", 0.2655, 0.8218, 0.957], ["N", "2a", 0.3684, 0.8069, 0.8406], ["S", "2a", 0.4196, 0.2209, 0.1642]]}}, "values": {"formation_energy_eV_per_atom": -0.235, "energy_above_hull_meV_per_atom": 250, "cohesive_energy_eV_per_atom": 4.93, "band_gap_eV": 3.12, "gap_is_direct": false, "least_direct_gap_eV": 3.29, "density_g_per_cm3": 1.54, "volume_Å3_per_atom": 9.42, "magnetic_order": "none", "covalent_groups_of_non_metals_per_formula_unit": {"C16H16N2O5S": 1}, "dimensions_of_bonding": 0, "is_polar": true, "nearest_neighbours_Å": {"H–N": 1.01, "C–H": 1.08, "C–O": 1.22, "C–C": 1.38, "C–N": 1.39, "O–S": 1.43}, "neighbours": {"C1, C3 and C9": "3 C at 1.39 to 1.50 Å", "C2, C4, C5, C6, C7, C11, C13 and C14": "1 H at 1.08 to 1.09 Å and 2 C at 1.38 to 1.40 Å (C–C–C 119 to 122°)", "C8": "3 H (2 at 1.09 and 1 at 1.10 Å) and 1 C at 1.50 Å", "C10": "1 O at 1.22 Å, 1 N at 1.39 Å and 1 C at 1.49 Å", "C12": "3 H (1 at 1.08 and 2 at 1.09 Å) and 1 O at 1.44 Å", "C15": "2 C at 1.39 Å (121° apart) and 1 S at 1.75 Å", "C16": "2 O at 1.22 and 1.34 Å (123° apart) and 1 C at 1.48 Å", "H1, H2, H3, H4, H5, H7, H8, H9, H10, H11, H12, H13, H14 and H16": "1 C at 1.08 to 1.10 Å", "H6": "1 N at 1.02 Å, facing 1 O at 2.17 Å (N–H···O 157°)", "H15": "1 N at 1.01 Å, facing 1 O at 2.41 Å (N–H···O 110°)", "O1 and O4": "1 C at 1.22 Å", "O2 and O3": "1 S at 1.43 to 1.44 Å", "O5": "2 C at 1.34 and 1.44 Å (115° apart)", "N1": "2 H at 1.01 and 1.02 Å (107° apart) and 1 N at 1.40 Å", "N2": "1 C at 1.39 Å, 1 N at 1.40 Å (C–N–N 119°) and 1 S at 1.73 Å", "S": "2 O at 1.43 and 1.44 Å (119° apart), 1 N at 1.73 Å and 1 C at 1.75 Å"}, "lowest_mixture_of_other_formulas": [{"formula": "C", "share_of_atoms": 0.392}, {"formula": "H2O", "space_group": "R-3", "share_of_atoms": 0.275, "formation_energy_eV_per_atom": -1.067, "structure_is_from": "the Materials Project"}, {"formula": "(NH4)2S", "space_group": "Fm-3m", "share_of_atoms": 0.16, "formation_energy_eV_per_atom": -0.377, "structure_is_from": "OQMD"}, {"formula": "(NH4)2CO3·H2O", "space_group": "Pnma", "share_of_atoms": 0.142, "formation_energy_eV_per_atom": -0.855, "structure_is_from": "OQMD"}, {"formula": "(NH4)2S5", "space_group": "P2_1/c", "share_of_atoms": 0.031, "formation_energy_eV_per_atom": -0.3, "structure_is_from": "the Materials Project"}], "energy_above_that_mixture_meV_per_atom": 250}, "measured": ["The calculation began from the structure of COD 1514607 (Iwai et al., Chemical Science, 2013, doi:10.1039/c2sc22045h)."], "notes_on_the_results": {"notes": ["DFT reaches this structure both by itself and after a learned potential has taken the relaxation's first steps. No distortion of lower symmetry was looked for, except any that an order of spins or orbitals brings, so the crystal may be unstable against one.", "Its volume ends 5% smaller than in the measured structure from which it began. The calculation leaves out thermal and zero-point expansion.", "The strongest bonds, judged by their lengths, form separate C₁₆H₁₆O₅N₂S groups, and the shortest contact between those is H–O at 2.17 Å. Between atoms other than H it is C–O at 2.86 Å.", "No moments survive from a start with parallel spins.", "The band gap is indirect, from the zone-boundary point k = (0.5, 0, −0.5) to Γ. The least direct gap lies at Γ. Here k is in the reciprocal axes of the conventional cell."]}, "run_times": {"relaxation_and_ground_state": ["The learned potential PET-MAD, first guess at the structure, which DFT may not use (80 atoms): 36 s on 4 vCPUs (Intel Xeon).", "r²SCAN+rVV10 single point, 2 runs (80 atoms, 20 k-points, spin-polarised): 22 to 31 s each on 16 vCPUs (AMD EPYC).", "r²SCAN+rVV10 relaxation, 3 runs (80 atoms): from 47 s (56 k-points, 2 steps) to 82 s (20 k-points, 15 steps) on 16 vCPUs, summing to 3.3 min.", "r²SCAN+rVV10 single point with band energies, 2 runs (80 atoms, 20 k-points): 18 s (bands at 19 k-points) and 69 s (bands at 44 k-points) on 16 vCPUs.", "Together these used 93 vCPU-minutes."]}}